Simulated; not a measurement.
{"formula": "Na3ScCr2S6", "space_group": "C2/m", "property": "refractive index and optical absorption", "method": {"name": "r²SCAN by independent particles, moved to HSE06's gap, without excitons, local fields, phonons or spin–orbit coupling", "program": "dft", "known_error": "We have no test on magnets, and in our tests on 54 other crystals with direct gaps over 1.2 eV, it missed the refractive index measured below the gap by 3% on average."}, "notes": ["In a magnet one shift for all transitions is crude, and those within an ion's own shell, which colour many such crystals, are missing.", "HSE06 can open a false gap in a magnetic chalcogenide, pnictide or intermetallic compound of V, Cr, Fe, Co or Ni that is really a metal, or make a real gap far too wide: in one of our tests three times the measured one.", "The onsets share the error of HSE06's gap. In our tests on 44 magnetic insulators of 3d metals, HSE06 missed the measured gap, mostly an edge of absorption, by 0.7 eV on average, and was usually too wide.", "The remaining notes are on the crystal's structure and ground state.", "r²SCAN can choose the wrong magnetic order, or give one to a crystal that really has none."], "caution": "The crystal's structure or ground state is in some doubt; see the notes after the results.", "structure": {"cell": {"a": 6.28, "b": 10.877, "c": 6.856, "beta": 107.83}, "sites": [["Na", "2a", 0, 0, 0], ["Na", "4g", 0, 0.336, 0], ["Sc", "2d", 0, 0.5, 0.5], ["Cr", "4h", 0, 0.1669, 0.5], ["S", "4i", 0.2208, 0, 0.7073], ["S", "8j", 0.2434, 0.3258, 0.707]], "relaxed_in": "r²SCAN", "starting_structure": "a calculated one from the Alexandria database"}, "values": {"refractive_index_at_long_wavelengths": 2.47, "electronic_permittivity": 6.11, "refractive_index_at_589_nm": 2.68, "refractive_index_at_589_nm_by_polarisation": {"perpendicular to the ab plane": 2.45, "along b": 2.79, "along a": 2.79}, "birefringence_at_long_wavelengths": 0.236, "birefringence_at_589_nm": 0.34, "abbe_number": 7.5, "onset_of_direct_absorption_at_1_per_μm_eV": 2.85, "onset_above_band_gap_eV": 0.18, "onset_of_direct_absorption_at_10_per_μm_eV": 2.96, "direct_absorption_at_589_nm_per_μm": 0, "efficiency_of_an_ideal_solar_cell_0.5_μm_thick_by_direct_absorption_percent": 5.8}, "ground_state": {"method": "r²SCAN", "program": "dft", "energy_above_hull_meV_per_atom": 16, "magnetic_order": "antiferromagnetic", "kind_of_order_is_decided_in_this_method": false}, "notes_on_the_results": {"notes": ["Every transition is moved up by 0.80 eV, which makes the least direct gap 2.84 eV, as in HSE06. The band gap in HSE06 is 2.67 eV, and without phonons nothing is absorbed between the two.", "The transition across r²SCAN's least direct gap is weak: its Kane energy 2|p|²/m is 0.03 eV, as a mean over polarisations. The first transition at that point whose mean Kane energy is 1 eV or more lies 1.01 eV higher.", "Some polarisation reaches 1 per μm at 2.84 eV, and at 2.98 eV all of them do, a spread of 0.13 eV. The first polarisation lies along b and the last perpendicular to the ab plane, 90° apart.", "Up to 10 eV, the mean ε₂, smoothed by 0.1 eV, has peaks of 8.2 at 4.4 eV, 8.2 at 5.6 eV and 5.2 at 9.4 eV.", "Sunlight (AM1.5G) offers 4.3 mA/cm² above the band gap of 2.67 eV, of which a film 500 nm thick on a mirror, with no reflection at its front, absorbs 2.7 by direct transitions. With only the radiative loss of a perfect absorber with that gap, a film's efficiency would be 5.8%.", "The remaining notes are on the crystal's structure and ground state.", "The magnetic order is undecided, since the lowest states are too close to rank with confidence.", "The gap depends on the order: in r²SCAN and on the same k-points, another state, with a net moment of 6.0 μB per formula unit, has a gap that is 0.12 eV narrower.", "Without a U, the gap in r²SCAN of a compound with moments on an open d shell can be several times too narrow."]}, "run_times": {"this_property": ["HSE06 single point with band energies (24 atoms, 24 k-points, bands at 6 k-points, spin-polarised): 67 s on 16 vCPUs (Intel Xeon).", "r²SCAN single point with independent-particle optics (24 atoms, 96 k-points, 220 bands, k·p interpolation between the k-points, spin-polarised): 2.5 min on 16 vCPUs (Intel Xeon).", "r²SCAN single point with independent-particle optics (24 atoms, 96 k-points, 1 k-point for the optics, 68 empty bands, spin-polarised): 43 s on 16 vCPUs (Intel Xeon).", "Together these used 69 vCPU-minutes."]}}